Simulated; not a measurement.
{"formula": "TiMo2S4", "space_group": "C2/m", "property": "orbital make-up of the electronic states", "method": {"name": "r²SCAN, with Löwdin's projections of the states", "program": "our DFT code", "known_error": "In our tests on 61 crystals, our DFT code and VASP agreed within 0.05 eV on a centre and 1 point on a share nine times in ten, but another choice of orbitals often changes a share by 10 to 60% of itself, and typically moves a centre by 0.1 eV, or by 0.3 for an early metal's d and 0.7 for a metal's p."}, "notes": ["Our DFT code projects the states on free atoms' orbitals, made orthogonal by Löwdin's method, and our own script averages over energy, so counts and shares are approximate.", "A shell's centre is the mean energy of the middle 80% of its filled states, over all its element's atoms, and its marks are the means around their 10% and 90% points. Its count includes its share of the bonds, so a formally empty shell has one too.", "Energies are from the Fermi level, and states are counted down to −17 eV. A shell may have gaps between its marks, so its centre is a mean and needn't be a level. Weight in a distant band can pull a mark far out, and the centre too.", "Densities of states are of both spins, and are converged to about 5%, except beside narrow peaks and in dips. Those at the Fermi level are averaged over about 0.1 eV, so beside a steep edge they take in its tail.", "The rest of the states lies in shells that aren't named, such as most elements' outer s, or in no orbital, as between the atoms. Most metals' empty p shells aren't projected on, so their neighbours' counts and shares take in part of that weight.", "The remaining notes are on the crystal's structure and ground state.", "Without a U, r²SCAN can turn an insulating sulfide or selenide with moments into a metal, as r²SCAN did GaV₄S₈ in our tests, though most such metals had no gap in HSE06 either.", "r²SCAN can give a metal moments that are too large, or that the real one lacks, and can choose the wrong order."], "caution": "The crystal's structure or ground state is in some doubt; see the notes after the results.", "structure": {"cell": {"a": 13.149, "b": 3.255, "c": 5.978, "beta": 113.11}, "sites": [["Ti", "2a", 0, 0, 0], ["Mo", "4i", 0.2587, 0, 0.3145], ["S", "4i", 0.1113, 0, 0.447], ["S", "4i", 0.3601, 0, 0.0205]], "relaxed_in": "r²SCAN", "starting_structure": "a calculated one from the Materials Project"}, "values": {"filled_shells": {"Ti 3d": {"electrons_per_atom": 2.9, "centre_eV": -2.39, "lower_mark_eV": -7.6, "upper_mark_eV": -0.3}, "Mo 4d": {"electrons_per_atom": 5.2, "centre_eV": -3.65, "lower_mark_eV": null, "upper_mark_eV": -0.8}, "S 3p": {"electrons_per_atom": 4.5, "centre_eV": -4.97, "lower_mark_eV": -6.9, "upper_mark_eV": -2.8}}, "states_at_the_fermi_level_per_eV_per_atom": 0.23, "mean_states_per_eV_per_atom_in_ranges_from_the_fermi_level": {"−1.5 to 0 eV": 0.39, "−0.3 to 0 eV": 0.27, "0 to 0.3 eV": 0.36, "0 to 1.5 eV": 0.73}, "shares_at_the_fermi_level_percent": {"Mo 4d": 41, "Ti 3d": 39, "S 3p": 13, "the rest": 6}, "states_at_the_fermi_level_per_eV_per_atom_of_its_element": {"Ti 3d": 0.63, "Mo 4d": 0.33, "S 3p": 0.054}}, "ground_state": {"method": "r²SCAN", "program": "our DFT code", "energy_above_hull_meV_per_atom": 58, "magnetic_order": "antiferromagnetic"}, "notes_on_the_results": {"notes": ["Part of Mo 4d lies far down, among the s bands, which pull its lower mark down to −8.5 eV, so that isn't given as a value.", "Within 1.5 eV of the Fermi level the density of states, per eV and atom and averaged over about 0.1 eV, is highest (1.07) at the upper end of that range. Within 1.5 eV of the Fermi level it is lowest (0.15) at −1.00 eV.", "The remaining notes are on the crystal's structure and ground state.", "Learned potentials relaxed some other structures of this formula and put them higher, and DFT didn't calculate them, so one may still be lower."]}, "run_times": {"this_property": ["Our DFT code, r²SCAN single point with density of states (14 atoms, 294 k-points, 1,716-point k-mesh for the density of states, spin-polarised): 3.4 min on 16 vCPUs (Intel Xeon)."]}}